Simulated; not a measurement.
{"formula": "AgAsOSe", "space_group": "P2_1", "property": "spin–orbit splittings at the band edges", "method": {"name": "r²SCAN with spin–orbit coupling", "program": "dft", "known_error": "In our tests on 11 semiconductors with no atom heavier than tellurium, r²SCAN's split-off energies were typically 5% under the measured ones (in Carrier and Wei, arXiv:cond-mat/0403409), while its gaps are usually too narrow, and its spin splittings have had only one test against measurement (Sakano et al., arXiv:1205.3005)."}, "notes": ["The bands, and so the gap, were made self-consistent with spin–orbit coupling, with no atom moved.", "Coordinates of k are in the reciprocal axes of the conventional cell.", "The remaining notes are on the crystal's structure and ground state.", "r²SCAN puts Cu's and Ag's filled d levels too high, so such a compound's gap is typically 0.6 to 1.1 eV too narrow, and can close."], "caution": "The crystal's structure or ground state is in some doubt; see the notes after the results.", "values": {"r²SCAN_gap_without_the_coupling_eV": 1.53, "r²SCAN_gap_with_the_coupling_eV": 1.51, "valence_top_at": "near k = (0.06, 0, 0.4)", "conduction_bottom_at": "near k = (0.02, 0, 0.48)", "valence_spin_splitting_meV": 14, "valence_spin_splitting_coefficient_α_eV_Å": 0.14, "conduction_spin_splitting_meV": 7, "conduction_spin_splitting_coefficient_α_eV_Å": 0.17}, "structure": {"cell": {"a": 7.01, "b": 4.649, "c": 10.402, "beta": 85.66}, "sites": [["Ag", "2a", 0.0562, 0, 0.1519], ["Ag", "2a", 0.3672, 0.7095, 0.9792], ["As", "2a", 0.1462, 0.3317, 0.4536], ["As", "2a", 0.3756, 0.0815, 0.6857], ["O", "2a", 0.0808, 0.9606, 0.4734], ["O", "2a", 0.2772, 0.3701, 0.5947], ["Se", "2a", 0.1096, 0.9991, 0.8473], ["Se", "2a", 0.4339, 0.9205, 0.1997]], "relaxed_in": "r²SCAN", "starting_structure": "a calculated one from the Open Quantum Materials Database"}, "ground_state": {"method": "r²SCAN", "program": "dft", "energy_above_hull_meV_per_atom": 60, "magnetic_order": "none"}, "notes_on_the_results": {"notes": ["Without the coupling, neither edge is a threefold level that lies clear of the other bands, so no split-off energy is given.", "Spins at the valence edge: the band's two branches lie 14 meV apart. The edge lies 0.088 Å⁻¹ from the zone-boundary point k = (0, 0, 0.5), where time reversal makes them meet, and 6.3 meV higher than the band there. Near that point they part by 2αk, with a linear coefficient α of 0.14 eV Å roughly along [1 0 0], 0.05 along [0 1 0], and next to nothing at right angles to both. The spins mix Rashba's pattern with a radial one. Their component along any one axis makes up at most 87% of their squared length, with each direction of k weighted by its splitting squared. Rashba's pattern makes up 43% of the spins' squared length, with the same weights.", "Spins at the conduction edge: the band's two branches lie 7.4 meV apart. The edge lies 0.023 Å⁻¹ from the zone-boundary point k = (0, 0, 0.5), where time reversal makes them meet, and 1.2 meV lower than the band there. Near that point they part by 2αk, with a linear coefficient α of 0.17 eV Å roughly along [3 0 −1] and next to nothing across it. The spins keep mostly to one axis, along [0 0 1]. Their component along it makes up 91% of their squared length, with each direction of k weighted by its splitting squared. Rashba's pattern makes up 63% of the spins' squared length, with the same weights.", "The remaining notes are on the crystal's structure and ground state.", "The crystal's relaxation moved far from the starting structure."]}, "run_times": {"this_property": ["r²SCAN+SOC single point with band energies (16 atoms, 32 k-points, with a search for the band edges over many further k-points): 2.5 min on 16 vCPUs (AMD EPYC)."]}}